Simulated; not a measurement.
{"formula": "RbAsF6", "space_group": "R-3", "property": "electronic permittivity and Born charges", "method": {"name": "HSE06 perturbation theory, with the ions held, on the structure from r²SCAN", "program": "dft", "known_error": "In our tests of HSE06 on 19 crystals without moments, the electronic permittivity was typically 2% from the measured one, and at worst 35% too low."}, "notes": ["The indices and the reflectance, at normal incidence, hold well below the gap and above the vibrations, and the polarisability is by Clausius and Mossotti's relation. A single permittivity is a mean over directions, and the single index and the reflectance follow from the mean electronic permittivity. The principal indices are listed lowest first, and the birefringence is their spread.", "Tensors have x along a and y in the plane of a and b, and a Born tensor is that of the atom at its site's listed position, with a row for each direction of the field.", "The structure's stability wasn't tested in HSE06.", "The remaining notes are on the crystal's structure and ground state.", "The gap of a halide in r²SCAN is typically 25 to 35% too narrow, by our tests."], "structure": {"cell": {"a": 7.459, "c": 7.481}, "sites": [["Rb", "3a", 0, 0, 0], ["As", "3b", 0, 0, 0.5], ["F", "18f", 0.0612, 0.2126, 0.6357]], "relaxed_in": "r²SCAN", "starting_structure": "a calculated one from the Materials Project"}, "values": {"electronic_permittivity": 1.94, "refractive_index": 1.39, "principal_refractive_indices": [1.389, 1.389, 1.4], "birefringence": 0.011, "reflectance_below_the_gap": 0.027, "electronic_polarisability_Å3_per_formula_unit": 6.84, "electronic_permittivity_tensor": [[1.93, 0, 0], [0, 1.93, 0], [0, 0, 1.96]], "born_charges_e": [{"site": "Rb", "mean": 1.27, "tensor": [[1.26, -0.02, 0], [0.02, 1.26, 0], [0, 0, 1.29]]}, {"site": "As", "mean": 3.91, "tensor": [[3.85, 0.06, 0], [-0.06, 3.85, 0], [0, 0, 4.04]]}, {"site": "F", "mean": -0.86, "tensor": [[-0.63, 0.08, 0.07], [0.09, -1.08, -0.28], [0.06, -0.28, -0.89]]}]}, "ground_state": {"method": "r²SCAN", "program": "dft", "energy_above_hull_meV_per_atom": 0, "magnetic_order": "none"}, "run_times": {"this_property": ["HSE06 single point (8 atoms, 3×3×3 k-mesh): 4 s on 16 vCPUs (AMD EPYC).", "HSE06 DFPT permittivity and Born charges with their ground state (8 atoms, 3×3×3 k-mesh, further k-points of its own for the field's response): 24 s on 16 vCPUs (Intel Xeon).", "Together these used 7.5 vCPU-minutes."]}}